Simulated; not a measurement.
{"formula": "La2PdZrS5", "space_group": "Cmc2_1", "property": "band gap", "method": {"name": "HSE06, without phonons or spin–orbit coupling, but for the values that name the coupling", "program": "dft", "known_error": "In our tests on nine compounds of Pd, Pt or Ir without moments, none an oxide, fluoride or chloride, HSE06 missed the measured gap by 0.3 eV on average, either way."}, "notes": ["The change that spin–orbit coupling makes to the gap is from HSE06 made self-consistent with it."], "caution": "Some of these results are doubtful; see the notes after them.", "structure": {"cell": {"a": 3.912, "b": 16.818, "c": 11.82}, "sites": [["La", "4a", 0, 0.1119, 0], ["La", "4a", 0, 0.1231, 0.3749], ["Pd", "4a", 0, 0.428, 0.2531], ["Zr", "4a", 0, 0.1871, 0.6805], ["S", "4a", 0, 0.0443, 0.6354], ["S", "4a", 0, 0.2912, 0.0282], ["S", "4a", 0, 0.2993, 0.3331], ["S", "4a", 0, 0.349, 0.6839], ["S", "4a", 0, 0.4959, 0.9239]], "relaxed_in": "r²SCAN", "starting_structure": "a calculated one from the Alexandria database"}, "values": {"band_gap_eV": 0.22, "gap_type": "direct", "valence_top_at": "Γ", "conduction_bottom_at": "Γ", "least_direct_gap_eV": 0.22, "band_gap_with_spin_orbit_eV": 0.24, "least_direct_gap_with_spin_orbit_eV": 0.24}, "ground_state": {"method": "r²SCAN", "program": "dft", "energy_above_hull_meV_per_atom": 72, "band_gap_eV": 0.0, "magnetic_order": "none"}, "notes_on_the_results": {"notes": ["In so narrow a gap the coupling may have inverted the bands, which this calculation doesn't check.", "The remaining notes are on the crystal's structure and ground state.", "The ground state's bands, in r²SCAN, touch or overlap only slightly, and that functional can close a real gap."]}, "run_times": {"this_property": ["HSE06 single point with band energies, 2 runs (18 atoms, 81 k-points): 82 s (bands at 5 k-points) and 95 s (bands at 8 k-points) on 32 vCPUs (Intel Xeon).", "HSE06 single point with band energies, 6 runs (18 atoms): from 28 s (10 k-points, bands at 4 k-points) to 74 s (10 k-points, bands at 7 k-points) on 16 vCPUs, summing to 5.5 min.", "HSE06 single point (18 atoms, 81 k-points): 53 s on 32 vCPUs (Intel Xeon).", "HSE06 single point, 2 runs (18 atoms): 14 s (10 k-points) and 19 s (24 k-points) on 16 vCPUs (AMD EPYC).", "r²SCAN+SOC single point with band energies (18 atoms, 80 k-points, with a search for the band edges over many further k-points): 76 s on 16 vCPUs (AMD EPYC).", "HSE06+SOC single point with band energies, 3 runs (18 atoms, 24 k-points): from 9.6 min (bands at 2 k-points) to 12 min (bands at 4 k-points) on 16 vCPUs (Intel Xeon), summing to 33 min.", "Together these used 13 vCPU-hours."]}}